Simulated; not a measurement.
{"formula": "BiAuSeS", "space_group": "R3m", "property": "spin–orbit splittings at the band edges", "method": {"name": "r²SCAN with spin–orbit coupling", "program": "dft", "known_error": "In our tests on 11 semiconductors with no atom heavier than tellurium, r²SCAN's split-off energies were typically 5% under the measured ones (in Carrier and Wei, arXiv:cond-mat/0403409), while its gaps are usually too narrow, and its spin splittings have had only one test against measurement (Sakano et al., arXiv:1205.3005)."}, "notes": ["The bands, and so the gap, were made self-consistent with spin–orbit coupling, with no atom moved.", "Coordinates of k are in the reciprocal axes of the conventional cell.", "The remaining notes are on the crystal's structure and ground state.", "Without spin–orbit coupling, the gap in r²SCAN+rVV10 of a compound of Pb, Bi or Po can be far wider than the real one, as it is in PbTe and Bi₂Te₃.", "With spin–orbit coupling a gap in r²SCAN+rVV10 is usually too narrow, so it needn't be nearer the real one than the gap without."], "caution": "Some of these results are doubtful; see the notes after them.", "structure": {"cell": {"a": 4.242, "c": 22.924}, "sites": [["Bi", "3a", 0, 0, 0], ["Au", "3a", 0, 0, 0.4933], ["Se", "3a", 0, 0, 0.5974], ["S", "3a", 0, 0, 0.3946]], "relaxed_in": "r²SCAN+rVV10", "starting_structure": "a calculated one from the Alexandria database"}, "values": {"r²SCAN_gap_without_the_coupling_eV": 0.98, "r²SCAN_gap_with_the_coupling_eV": 0.39, "valence_top_at": "near k = (0.26, 0.27, 1.46)", "conduction_bottom_at": "Γ", "valence_spin_splitting_meV": 39, "conduction_spin_splitting_meV": 0, "conduction_spin_splitting_coefficient_α_eV_Å": 0.27}, "ground_state": {"method": "r²SCAN+rVV10", "program": "dft", "energy_above_hull_meV_per_atom": 126, "magnetic_order": "none"}, "notes_on_the_results": {"notes": ["In so narrow a gap the coupling may have inverted the bands, which this calculation doesn't check.", "r²SCAN's gap with the coupling, 0.39 eV, is well under HSE06's with spin–orbit coupling, 0.71, which can make the spin splittings many times too large.", "Without the coupling, the conduction edge at Γ has three levels within 1.37 eV. With it, the second pair of levels there lies 1.72 eV higher than the first, and the third 2.52 eV higher. The closest fit to one threefold level has a split-off energy of 1.74 eV. That doesn't count as a value, since levels so far apart may be unrelated, and fit by chance.", "Without the coupling, the valence edge isn't a threefold level that lies clear of the other bands, so it gets no split-off energy.", "Spins at the valence edge: the band's two branches lie 39 meV apart. The edge is a valley away from the k-points at which time reversal makes them meet, so it has no linear coefficient. Of such points the band comes nearest to the edge at the zone-boundary point k = (0, 0.5, 1), 198 meV lower, near which its branches part by 2αk, with α of 0.14 eV Å along [1 0 0], 0.07 roughly along [1 2 1], and next to nothing at right angles to both.", "Spins at the conduction edge: the band's two branches lie within 1 meV of each other. Near Γ they part by 2αk, with a linear coefficient α of 0.27 eV Å across [0 0 1] and next to nothing along it. The spins circle round the point at right angles to k, in Rashba's pattern. Their component along any one axis makes up at most 50% of their squared length, with each direction of k weighted by its splitting squared. Rashba's pattern makes up 100% of the spins' squared length, with the same weights."]}, "run_times": {"this_property": ["r²SCAN single point, 2 runs (4 atoms): 6 s (81 k-points) and 12 s (392 k-points) on 4 vCPUs (AMD EPYC).", "r²SCAN single point with band energies, 3 runs (4 atoms, 242 k-points): from 9 s (bands at 19 k-points) to 18 s (bands at 151 k-points) on 4 vCPUs (AMD EPYC), summing to 41 s.", "r²SCAN+SOC single point with band energies (4 atoms, 196 k-points, with a search for the band edges over many further k-points): 12 s on 16 vCPUs (AMD EPYC).", "Together these used 7.1 vCPU-minutes."]}}